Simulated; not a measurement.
{"property": "XPS core-level shifts at a defect", "host": "germanium", "formula": "Ge", "space_group": "Fd-3m", "defect": "Si on a site of Ge next to Si on a site of Ge", "symbol": "Si_Ge–Si_Ge(0)", "charge": 0, "series": ["Core-level shifts of Si in germanium", "Core-level shifts of the host's atoms around a guest on a site of Ge next to Si on a site of Ge in germanium"], "method": "Every value is calculated by DFT, and not measured, in the plane-wave PAW program VASP 6.6.1. The cell has 216 sites, on the measured lattice (at 298 K, doi:10.1107/S0021889875010965), with one mean-value k-point, a cutoff of 410 eV, a finer grid for the density than usual and the PAW files Ge_GW and Si_GW. The Ge that gets a hole has Ge_d_GW instead, whose d shell is in the valence, both with the hole and without, but not in the relaxation or the table of atoms. The start is the lowest state of this charge in an earlier search of many sites, shapes and spins, in r²SCAN and HSE06. Its relaxation is in the meta-GGA r²SCAN, as a closed shell. That state's bonds, charges and core levels are used to choose at most three atoms, within 5.5 Å of the defect. On that structure, r²SCAN, the screened hybrid HSE06 and the GGA PBEsol give each one's binding energy as the difference of two total energies (ΔSCF), without and with a whole core hole. Its electron leaves the cell, the valence electrons relax, and the atoms and the other core electrons are held. The hole has no spin, and there is no spin–orbit coupling. Such an energy holds a constant of the PAW file, so only its shift is given, from a reference in the same supercell. Our own code aligns each cell with the perfect one by its far atoms' core levels, and takes out the potential of a charged defect's images, as Kumagai and Oba's point charges (Phys. Rev. B 89, 195205) in the crystal's calculated static permittivity. Bader charges are from critic2, with the smooth valence density summed in the whole density's basins, so they can differ from all-electron ones. The warm-ups start from neutral atoms' density, which in a charged cell draws a harmless warning from VASP's mixer (BRMIX).", "definitions": "A positive shift is to a higher binding energy. It's that between two peaks of one sample, with one Fermi level, in the limit of few defects. A defect that moves the Fermi level also moves all the peaks together, which isn't counted. A charged defect's own potential is counted, with no screening by free carriers or by a nearby defect of the other sign. The initial-state part is from the Kohn–Sham core level in the ground state, and the screening part is the rest, which is negative where the electrons screen the hole better than at the reference. The final state is the one that an SCF with a closed shell reached, and there are no satellites, widths or intensities. Few atoms lie beside a dilute defect, so a shift doesn't show that its peak could be seen. A small v is a vacancy.", "lab_check": "This method missed its lab check, whose mark was a mean miss of 25%. On 36 shifts of a host's atom with one or two known bonds changed, r²SCAN's mean miss was 0.63 eV, or 56% of the measured shifts' mean size (59% in HSE06 and 52% in PBEsol). Of the 34 that were measured at 0.3 eV or more, it gave 33 the right sign and 1 almost no shift, but it gave the smaller shift of Si–H in silicon the wrong sign. All are lines of O, C, Si, Ge or As, so no metal's line was checked, and none was measured at a lone defect in a bulk crystal. They are of the same bond at a surface, at an interface or in a film, where its strain, screening and charge differ. Our shift was too large in 13 of the 14 where our defect was charged (mostly O–H), and too small in 15 of the 22 where it was neutral. On 6 shifts between two forms of a guest, mostly in heavily doped or implanted samples, r²SCAN's mean miss was 2.55 eV (89%), with every sign right. Most of that miss is from two shifts in SiO₂ between forms of opposite charge, which it made about 2.5 times too large.", "known_error": "In our tests in r²SCAN, a cell about twice as large moved 35 shifts at 16 charged defects by a mean 0.02 eV (1.5% of their mean size) and at most 0.08, and 12 shifts at 6 neutral ones by a mean 0.04 eV (6%) and at most 0.15, at a deep defect in silicon. A cutoff of 600 eV with harder PAW files for the light elements moved 20 shifts by a mean 0.01 eV (0.7%). Like atoms' core levels in the perfect cells differ by up to 0.04 eV, and mostly by under 0.01, so a shift of under 0.1 eV means little. Searching 61 defects again, with three times the random moves, found a lower state at 7 of their 183 stable charges (4%).", "notes": ["With one k-point, atoms that should be alike beside a deep defect in silicon can differ in their places and shifts, and the most shifted of them is the one given. This host's narrow gap probably gives it the same error.", "In our tests on a few gas molecules, the frozen core of this PAW file for Si made Si 2p shifts about 10% larger than all-electron ΔSCF's in PySCF with bonds to F or Cl, and about 20% with bonds to O."], "lines": [{"line": "Si 2p", "atom": "Si1", "which": "the defect's own Si", "neighbours_in_r²SCAN": "1 Si at 2.37 Å and 3 Ge at 2.41 Å", "Bader_charge_in_r²SCAN_e": 0.28, "against": "the line of Si_Ge(0) in the same crystal", "shift_eV": {"r²SCAN": -0.01, "HSE06": -0.01, "PBEsol": -0.01}, "agreement_between_methods": "The three methods agree that it's within 0.1 eV of zero. They span 0.00 eV.", "parts_in_r²SCAN_eV": {"initial_state": -0.04, "screening": 0.03}, "alignment_and_images_included_in_r²SCAN_eV": 0.0, "reference_sites_in_r²SCAN": [{"neighbours": "4 Ge at 2.41 Å", "Bader_charge_e": 0.35}]}, {"line": "Ge 2p", "atom": "Ge7", "which": "the Ge whose bonds the defect changes most, or one of several such, which is on or near a site of its own, 2.4 Å from the nearest part of the defect", "neighbours_in_r²SCAN": "1 Si at 2.41 Å and 3 Ge at 2.45 to 2.46 Å", "Bader_charge_in_r²SCAN_e": -0.09, "against": "the line of Ge in the perfect crystal", "shift_eV": {"r²SCAN": 0.01, "HSE06": 0.01, "PBEsol": 0.0}, "agreement_between_methods": "The three methods agree that it's within 0.1 eV of zero. They span 0.01 eV.", "parts_in_r²SCAN_eV": {"initial_state": 0.0, "screening": 0.01}, "alignment_and_images_included_in_r²SCAN_eV": 0.01, "reference_sites_in_r²SCAN": [{"neighbours": "4 Ge at 2.45 Å", "Bader_charge_e": 0.0}]}], "structure_in_r²SCAN": {"shape": "One Si lies on a 4-fold site of Ge, with 1 Si at 2.37 Å and 3 Ge at 2.41 Å. One Si lies on a 4-fold site of Ge, with 1 Si at 2.37 Å and 3 Ge at 2.41 to 2.42 Å. Those two atoms are 2.37 Å apart.", "largest_force_eV_per_Å": 0.02, "triplet_above_the_closed_shell_at_this_structure_and_k_point_eV": 0.69, "nearest_and_most_shifted_atoms": {"columns": "atom, x, y and z (Å from the defect's middle), Bader charge (e), and initial-state shift (eV; Ge 2p and Si 2p) from its own site in the perfect crystal, or for one of the defect's own atoms from its reference. The initial-state shifts of Ge are rough here, with the d shell frozen, which has moved them by up to 0.6 eV, or more than their size", "rows": ["Si1 0.685 -0.682 0.683 +0.28 -0.04", "Si2 -0.685 0.683 -0.682 +0.29 -0.04", "Ge3 -2.088 -0.684 -2.090 -0.09 -0.02", "Ge4 2.089 0.684 2.090 -0.09 -0.02", "Ge5 2.089 -2.090 -0.684 -0.09 -0.02", "Ge6 -2.088 2.091 0.684 -0.09 -0.02", "Ge7 -0.683 -2.089 2.089 -0.09 -0.02", "Ge8 0.684 2.090 -2.089 -0.09 -0.02", "Ge9 -3.527 -2.114 -0.707 +0.00 +0.00", "Ge10 3.528 2.115 0.707 +0.00 +0.00", "Ge11 -3.527 0.707 2.115 +0.00 +0.00", "Ge12 0.708 -3.526 -2.114 +0.00 +0.00", "Ge13 3.528 -0.707 -2.115 +0.00 +0.00", "Ge14 -0.707 3.526 2.114 +0.00 +0.00", "Ge15 -0.707 -2.114 -3.526 +0.00 +0.00", "Ge16 0.708 2.114 3.526 +0.00 +0.00", "Ge17 3.523 -0.706 3.521 +0.00 +0.02", "Ge18 -3.522 3.522 -0.706 +0.00 +0.02"]}, "references": {"Si_Ge(0)": "One Si lies on a 4-fold site of Ge, with 4 Ge at 2.41 Å."}, "primitive_cell_Å": ["0.0000 2.8289 -2.8289", "-2.8285 -2.8288 0.0000", "0.0000 2.8289 2.8289"], "supercell_matrix": [[3, 6, 3], [3, 0, 3], [3, 0, -3]], "nearest_image_Å": 17}, "run_times": ["r²SCAN relaxation in VASP, with core levels and a triplet's single point, 2 runs (216 atoms): 640 to 1,057 s each on 16 vCPUs (AMD EPYC).", "r²SCAN relaxation of the perfect cell in VASP, with core levels (216 atoms): 403 s on 16 vCPUs (AMD EPYC).", "r²SCAN single point in VASP, and its Bader charges in critic2, 3 runs (216 atoms): 879 to 1,007 s each on 16 vCPUs (AMD EPYC).", "r²SCAN single points without a core hole and with each, in VASP, from a semilocal warm-up, 4 runs (216 atoms): 812 to 1,302 s each on 16 vCPUs (AMD EPYC).", "HSE06 single point without a core hole, in VASP, from a semilocal warm-up, 5 runs (216 atoms): 1,335 to 2,384 s each on 16 vCPUs (AMD EPYC, Intel Xeon).", "HSE06 single point with a core hole, in VASP, from a semilocal warm-up, 4 runs (216 atoms): 1,423 to 2,513 s each on 16 vCPUs (AMD EPYC).", "PBEsol single points without a core hole and with each, in VASP, from a semilocal warm-up, 4 runs (216 atoms): 281 to 519 s each on 16 vCPUs (AMD EPYC).", "PBEsol single point without a core hole, in VASP, from a semilocal warm-up (216 atoms): 180 s on 16 vCPUs (AMD EPYC)."]}